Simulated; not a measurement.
{"material": "amorphous Hf₇₃Sr₁₈La₉ oxide", "family": "amorphous high-κ oxides", "design": {"base": "Hf", "second": "La", "second_percent": 9, "third": "Sr", "third_percent": 18, "fourth": null, "fourth_percent": 0, "nitrogen": 0}, "nominal_atomic_percent": {"Hf": 26.31, "La": 3.24, "O": 63.96, "Sr": 6.49}, "method": "One cell of this glass, which learned potentials quenched from the melt and DFT then relaxed. One cell's values scatter about the glass's. Springs kept the hot anions from pairing. So fast a quench leaves more disorder than a real glass has, and the composition may really crystallise or unmix. VASP then calculated the cells in r²SCAN+rVV10 at one k-point, without spin. A cell counts as relaxed if no force is over 0.15 eV/Å. A learned potential proposes how the ions follow a strain or a field, and directions in which it slides are pinned. That can leave one cell's modulus a fifth too high. The moduli are Voigt's averages, an upper bound. Neighbours are counted within 1.32 times the cation's usual distance to its three nearest anions, and their means are over the cations. The mean bond length averages each kind of bond's median. The formation energy is from the elements' crystals and molecules, whose runs had their own cutoff and k-meshes, with no correction. The electrons' responses are plain r²SCAN's. The spectrum is of independent electrons on a finer mesh, with the empty bands raised by HSE06's shift. Tauc's line is fitted where α is 30,000 to 200,000 per cm, and no gap is given where it ends well below the cells' lowest transitions. The index is at 633 nm, from ε∞ in a finite field, with that spectrum's dispersion.", "check_against_measurements": {"summary": "Against measurements on dense films and bulk glasses of oxides and oxynitrides, this method's mean error, and its root-mean-square error in a change, were: density 1% low and 5% (45 cases); Young's modulus 18% low and 21% (29 cases); index 1% high and 3% (34 cases); dielectric constant κ 3% low and 37% (76 cases); Tauc gap 13% low and 23% (31 cases, and 1 with no value). Over amorphous materials of all sorts, they were 1% high and 2% for 50 bond lengths, and 1% high and 13% for 53 coordination numbers. No formation energy or thermal conductivity was compared.", "properties": {"density": {"bar": "met", "least_change_taken_as_resolved": "12%"}, "Young's modulus": {"bar": "missed, with an error in a change of 21% (23% among films), against a bar of 11% and 64% for predicting no change", "least_change_taken_as_resolved": "26%"}, "refractive index": {"bar": "missed, with an error in a change of 4.1% among films, against a bar of 3.5% and 19% for predicting no change", "least_change_taken_as_resolved": "7%"}, "dielectric constant κ": {"bar": "missed, with an error in a change of 37% (45% among films), against a bar of 15% and 90% for predicting no change", "least_change_taken_as_resolved": "57%"}, "Tauc gap": {"bar": "missed, with an error in a change of 23%, against a bar of 9% and 39% for predicting no change", "least_change_taken_as_resolved": "26%"}, "mean bond length": {"bar": "missed, with an error in a change of 2.7% among films, against a bar of 2% and 22% for predicting no change", "least_change_taken_as_resolved": "4%"}, "mean coordination number": {"bar": "missed, with an error in a change of 13% (15% among films), against a bar of 10% and 69% for predicting no change", "least_change_taken_as_resolved": "17%"}}}, "atoms_in_the_cell": {"Hf": 26, "La": 4, "O": 64, "Sr": 6}, "density_g_per_cm3": 8.15, "youngs_modulus_gpa": 110.845, "mean_coordination": 6.611, "mean_bond_length_angstrom": 2.264, "formation_energy_ev_per_atom": -3.687, "static_dielectric_constant": 17.893, "refractive_index": 2.017, "tauc_gap_ev": 5.578, "bulk_modulus_gpa": 96.85, "shear_modulus_gpa": 42.332, "electronic_dielectric_constant": 3.955, "hse06_gap_between_levels_at_gamma_ev": 5.392, "failures": [], "structure_from_the_learned_potential": {"cubic_cell_side_angstrom": 11.155, "positions_angstrom": {"Hf": [[1.562, 9.152, 3.501], [10.318, 5.398, 8.883], [5.03, 7.873, 1.496], [1.489, 1.166, 3.493], [5.902, 4.872, 1.172], [6.643, 10.402, 1.57], [4.377, 10.292, 9.406], [7.322, 10.017, 7.058], [0.388, 3.917, 4.252], [5.821, 5.666, 6.584], [4.518, 10.92, 4.398], [7.459, 4.405, 9.144], [1.477, 8.524, 0.061], [3.358, 10.716, 1.206], [4.604, 2.664, 9.487], [1.752, 10.893, 6.564], [7.729, 0.8, 10.147], [3.9, 6.189, 9.324], [6.526, 1.998, 2.761], [10.635, 9.266, 8.264], [1.219, 5.34, 0.663], [6.269, 2.279, 6.508], [4.361, 8.519, 6.76], [3.183, 3.145, 1.454], [8.567, 4.871, 4.26], [10.661, 6.905, 3.036]], "La": [[7.066, 8.01, 4.194], [2.703, 3.096, 6.68], [10.283, 2.289, 7.199], [1.133, 6.705, 6.403]], "O": [[10.86, 1.364, 2.684], [9.64, 1.228, 10.456], [7.787, 0.965, 6.834], [3.082, 0.926, 5.311], [1.827, 4.776, 5.282], [2.954, 5.163, 1.683], [10.581, 8.877, 3.266], [4.874, 4.13, 5.811], [5.891, 1.537, 4.649], [3.927, 1.041, 10.36], [7.022, 1.453, 0.759], [3.476, 6.638, 7.369], [5.598, 6.305, 2.607], [4.679, 1.939, 7.579], [5.013, 7.098, 5.331], [3.127, 9.272, 5.183], [8.675, 9.47, 8.446], [1.405, 7.218, 3.981], [2.328, 1.277, 1.414], [5.162, 6.5, 11.142], [2.598, 10.089, 10.516], [5.763, 5.546, 8.652], [2.164, 6.675, 10.411], [2.874, 10.73, 3.163], [8.701, 6.457, 3.007], [10.461, 5.708, 4.764], [0.825, 10.658, 4.665], [7.174, 3.963, 7.057], [8.342, 9.424, 5.494], [5.013, 0.591, 2.267], [0.398, 7.224, 1.215], [10.763, 11.027, 7.169], [7.924, 10.251, 0.015], [9.608, 3.296, 4.98], [4.444, 8.274, 9.104], [7.714, 3.669, 2.809], [1.174, 9.968, 1.541], [7.768, 0.198, 2.941], [7.476, 4.555, 0.046], [9.266, 3.585, 8.872], [0.724, 2.149, 5.251], [5.074, 3.434, 2.462], [3.419, 4.191, 8.818], [5.338, 9.372, 3.096], [6.313, 10.755, 8.97], [5.582, 10.097, 5.868], [7.415, 5.943, 5.388], [7.0, 8.396, 1.529], [3.488, 10.3, 7.643], [0.016, 4.792, 2.372], [8.445, 6.122, 8.972], [1.702, 3.449, 0.1], [4.66, 3.772, 0.017], [6.349, 8.17, 7.309], [2.155, 3.099, 3.255], [1.19, 9.004, 7.124], [1.584, 1.392, 7.858], [10.787, 7.224, 8.14], [10.699, 5.063, 10.744], [5.051, 9.792, 0.305], [0.012, 9.443, 10.172], [6.618, 2.474, 9.357], [0.324, 4.441, 7.54], [3.086, 8.482, 1.63]], "Sr": [[9.595, 0.105, 4.656], [1.176, 1.174, 10.251], [9.514, 3.297, 0.895], [7.134, 8.041, 9.784], [3.694, 5.487, 3.946], [10.032, 10.581, 1.25]]}}, "structure_relaxed_by_dft": {"cubic_cell_side_angstrom": 11.119, "positions_angstrom": {"Hf": [[1.572, 9.121, 3.469], [10.292, 5.369, 8.836], [4.991, 7.835, 1.493], [1.484, 1.174, 3.461], [5.947, 4.836, 1.23], [6.616, 10.361, 1.553], [4.353, 10.258, 9.366], [7.292, 9.979, 7.039], [0.377, 3.908, 4.243], [5.815, 5.679, 6.59], [4.506, 10.896, 4.38], [7.45, 4.383, 9.124], [1.46, 8.513, 0.058], [3.349, 10.708, 1.183], [4.597, 2.649, 9.487], [1.746, 10.864, 6.527], [7.713, 0.775, 10.086], [3.898, 6.17, 9.319], [6.51, 1.977, 2.744], [10.595, 9.233, 8.226], [1.22, 5.349, 0.658], [6.23, 2.301, 6.489], [4.329, 8.482, 6.734], [3.179, 3.162, 1.447], [8.516, 4.865, 4.244], [10.618, 6.89, 3.025]], "La": [[7.016, 7.998, 4.18], [2.675, 3.101, 6.698], [10.21, 2.269, 7.158], [1.131, 6.687, 6.362]], "O": [[10.813, 1.383, 2.649], [9.623, 1.201, 10.401], [7.752, 0.956, 6.828], [3.07, 0.937, 5.288], [1.827, 4.759, 5.265], [2.954, 5.174, 1.674], [10.549, 8.868, 3.244], [4.89, 4.097, 5.823], [5.885, 1.521, 4.637], [3.943, 1.021, 10.381], [7.01, 1.438, 0.748], [3.483, 6.589, 7.348], [5.589, 6.288, 2.621], [4.662, 1.919, 7.579], [4.976, 7.065, 5.301], [3.105, 9.254, 5.154], [8.635, 9.433, 8.431], [1.395, 7.189, 3.96], [2.321, 1.3, 1.417], [5.158, 6.466, 11.113], [2.584, 10.059, 10.461], [5.745, 5.501, 8.652], [2.161, 6.675, 10.38], [2.873, 10.712, 3.141], [8.657, 6.442, 2.992], [10.407, 5.682, 4.755], [0.828, 10.635, 4.632], [7.186, 3.959, 7.037], [8.338, 9.368, 5.5], [5.004, 0.6, 2.254], [0.383, 7.227, 1.211], [10.717, 10.989, 7.119], [7.893, 10.195, 11.115], [9.538, 3.259, 4.931], [4.414, 8.245, 9.067], [7.62, 3.719, 2.748], [1.172, 9.974, 1.522], [7.746, 0.186, 2.934], [7.486, 4.552, 0.044], [9.259, 3.554, 8.877], [0.716, 2.147, 5.239], [5.037, 3.416, 2.491], [3.402, 4.167, 8.827], [5.289, 9.351, 3.071], [6.287, 10.709, 8.924], [5.576, 10.024, 5.828], [7.392, 5.947, 5.382], [6.976, 8.36, 1.55], [3.493, 10.279, 7.594], [0.02, 4.797, 2.363], [8.42, 6.098, 8.898], [1.694, 3.456, 0.087], [4.697, 3.75, 0.048], [6.316, 8.094, 7.282], [2.137, 3.112, 3.243], [1.214, 8.977, 7.117], [1.573, 1.371, 7.849], [10.739, 7.202, 8.092], [10.665, 5.082, 10.708], [5.032, 9.738, 0.295], [11.112, 9.418, 10.132], [6.61, 2.451, 9.326], [0.329, 4.411, 7.489], [3.054, 8.463, 1.631]], "Sr": [[9.565, 0.077, 4.631], [1.136, 1.179, 10.227], [9.516, 3.278, 0.874], [7.125, 7.995, 9.78], [3.709, 5.406, 3.949], [9.98, 10.527, 1.252]]}}, "run_times": ["melt and quench on the learned potential PET-MAD-S 1.6 (with VASP's single points, to correct its pressure), 6 runs (100 to 102 atoms): 7,534 to 17,167 s each on 4 vCPUs (AMD EPYC, Intel Xeon).", "r²SCAN+rVV10 relaxation in VASP, 6 runs (100 to 102 atoms): 457 to 2,252 s each on 16 vCPUs (AMD EPYC).", "r²SCAN response to a field in VASP, 4 runs (100 to 102 atoms): 1,398 to 3,715 s each on 16 vCPUs (AMD EPYC, Intel Xeon).", "r²SCAN+rVV10 force constants in VASP, 4 runs (100 to 102 atoms): 951 to 1,701 s each on 16 vCPUs (AMD EPYC).", "r²SCAN+rVV10 elastic constants in VASP, 6 runs (100 to 102 atoms): 1,255 to 2,387 s each on 16 vCPUs (AMD EPYC, Intel Xeon).", "HSE06 levels in VASP, 4 runs (100 to 102 atoms): 287 to 465 s each on 16 vCPUs (AMD EPYC, Intel Xeon).", "r²SCAN optical spectrum in VASP, 4 runs (100 to 102 atoms): 614 to 1,346 s each on 16 vCPUs (AMD EPYC, Intel Xeon)."]}